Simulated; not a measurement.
{"defect": "a vacancy of O", "passivant": "2 F", "place": "2.4 Å into the amorphous InGaZnO₄ from interface 1, amorphous InGaZnO₄ under amorphous Al₂O₃", "stack": "amorphous Al₂O₃ on amorphous InGaZnO₄", "series": ["the passivants of one O vacancy (at O74, a vacancy of O) in a stack of amorphous Al₂O₃ on amorphous InGaZnO₄, by the passivant", "2 F at the O vacancy of amorphous InGaZnO₄ in a stack of amorphous Al₂O₃ on amorphous InGaZnO₄, by its depth at interface 1, amorphous InGaZnO₄ under amorphous Al₂O₃", "2 F, at the vacancy that O74 leaves in a stack of amorphous Al₂O₃ on amorphous InGa₃Zn₂O₈, and in stacks made from the same glass, by the channel's share of In among In and Ga"], "model": "The clean cell has 270 atoms and is 11.0 × 11.0 Å in the plane. It repeats 14 Å of amorphous InGaZnO₄ and 11 Å of amorphous Al₂O₃, with no vacuum. The periodic stack has 14 Å of amorphous InGaZnO₄ and 11 Å of amorphous Al₂O₃, with two abrupt interfaces and no hydrogen. Both glasses were melted and quenched together, with walls to keep their cations from mixing, on the learned potential NEP89, and then annealed on the learned potential PET-MAD, while a restraint kept the layers from polarising along the normal. This one was chosen from 8 that r²SCAN relaxed, by their energies, gaps, built-in fields and odd coordinations. r²SCAN aged it by keeping whichever of 630 local disturbances lowered it, and relaxed its atoms and its period at a fixed area. The disorder of so small a cell leaves a built-in field of about 0.4 V/nm in the amorphous InGaZnO₄, in r²SCAN. It is one model of many possible local structures.", "method": "Plane-wave PAW DFT in our DFT code, with waves that fade out about a cutoff of 510 eV and end at 561, the one k-point (¼, ¼, ¼) and 0.01 eV of Gaussian smearing. The meta-GGA r²SCAN and the screened hybrid HSE06 each relaxed all the atoms, at a fixed lattice. The learned potential PET-MAD, which knows no charge, relaxed 52 starts of the bare defect and 102 with the passivant, and proposed their forms. Rough neutral single points, and then the relaxed states' orbitals, suggested which charges could be stable with the Fermi level between about 0.0 and 2.9 eV on HSE06's scale below. No charge past ±4 was tried, nor past ±2 in a cell that differs from the clean one only by an O atom or an added H. r²SCAN relaxed the likeliest forms, and any that were built by rule, with the charge +2, +1 or 0 when bare and 0 with the passivant. In each charge that the bare defect or the passivated one held, it also relaxed any new form among the lowest two that another learned potential found from those forms and 32 or more distortions. For the bare and the passivated defect that search had two rounds, whose starts and forms are counted together, repeats included. The second had more and other distortions, and handed up to twice as many forms to r²SCAN. HSE06 relaxed the lowest of them, and further starts. Each charge's lowest state was then solved again with a free spin and a search for lower electronic states. A charge counts only if it stays at the defect, and its periodic images are removed by this study's own solution of Komsa and Pasquarello's model for layered dielectrics. The single points are only of the charges that HSE06 holds. So small a cell can't show a shallow level. A layer's band edges are calculated apart, in the same functional on a k-mesh, and lined up by the potential at its inner atoms. They are the bulk material's, and lack a thin layer's confinement, though a monolayer's are those of the lone sheet. A crystal's have r²SCAN's shift from spin–orbit coupling, which nothing else has, and a glass's lie in the tails of its bands. No energy has vibrations or temperature.", "known_errors": "Against 10 measured activation energies of H₂'s reaction with dangling bonds and of the H's loss, with zero-point terms, HSE06 was 0.35 eV off on average (16% of their size). That missed our marks, but beat predicting no change between like cases. The others' mean misses were: HISS 0.36 eV (17%), r²SCAN 0.39 eV (18%). At the Si and Ge of a channel, its barriers counted from H₂ in the gas were on average 0.33 eV too low (21%), and its energies to free an H atom 0.48 eV too high (18%). Some of the measured barriers count from H₂ dissolved in the oxide, which could move that first error by 0.1 eV (6%) either way. Those are all in Si, SiGe, SiC or SiO₂, and no other material's, passivant's or step's energy was checked. r²SCAN's anharmonic X–H stretches were on average 2.6% from 12 measured ones, some of them on free surfaces. That failed our check, as it did no better between like cases than predicting no change. Against 10 measured levels of dangling bonds at Si and SiC under SiO₂, HSE06 was 0.58 eV off on average (28% of the gap). That failed our check, as it did no better between like cases than predicting no change. On Si its +1/0 levels were on average 0.31 eV too low (28%), and its 0/−1 levels 0.13 eV too high (12%). On SiC those of a C adatom over a second-layer C, which may not be the measured centre, were 2.01 eV too high (62%). Against 46 measured levels of main-group defects in bulk crystals, placed in the middle of such stacks' channels, HSE06 gave a value for 43, and was 0.13 eV off on average (7% of the gap). That missed our marks, but beat predicting no change between like cases. Against 24 measured levels of transition metals placed likewise, HSE06 was 0.18 eV off on average (13% of the gap). That passed our check. Against 9 measured levels in insulators, which are less surely assigned, HSE06 gave a value for 7, and was 0.54 eV off on average (8% of the insulator's calculated gap), mostly too low. That missed our marks, but beat predicting no change between like cases. Against 36 measured valence offsets at insulators, HSE06 was 0.73 eV off on average (36% of their size), mostly too low. That missed our marks, but beat predicting no change between like cases. HSE06's isotropic hyperfine couplings were a median of 22% from 9 measured ones. That missed our marks, but beat predicting no change between like cases. This stack's HSE06 barrier for holes from amorphous InGaZnO₄ into amorphous Al₂O₃, as a mean over its interfaces, is 1.21 eV (127%) under one laboratory's measurement, and has the opposite sign, so which side's band edge is the higher is probably wrong here. A 4×4 k-mesh moved r²SCAN's formation energies of seven defects by up to 0.03 eV (about 1%) in a stack on Si that is 12 Å wide, and a Si vacancy's by 0.18 eV (about 5%) in one of 11 Å. The search for forms had one round unless the method says two, and it can miss a lower one, above all in a glass. After one round, a harder search put some charge over 0.1 eV lower in r²SCAN in 18 of 70 random defects, by 0.55 eV on average (19% of those formation energies) and up to 1.3. After two, a third round did so in 8 of 50 others, by 0.47 eV on average (23% of those formation energies) and up to 1.0. A state with fewer than two unpaired electrons had our DFT code's light search for lower electronic states, and its standard one lowered none of 180 such states. In 139 defects, VASP's r²SCAN levels on the same structures differed by 0.02 eV on average (0.8% of the first layer's HSE06 gap). In 73 cases drawn at random, a wider search from another seed found a passivated form over 0.1 eV lower in r²SCAN for 21, by up to 3.44 eV (74% of its binding energy). In 69 cases, VASP's r²SCAN binding energy on the same structures differed by 0.03 eV on average (0.5%).", "notes": ["The lone interstitial: In HSE06's charge −1 it brings the new bonds Ga6–O258, In21–O75, In23–O237, In30–O237, In33–F271, In36–F271, Zn41–O237, Zn54–O75, Zn56–O224, Zn56–F271 and O82–Al176. Charge +1 is lower in part of the gap, with holes in a new bond between two of the stack's anions beside the F. At the valence edge only the ion is used, since such a glass can trap holes in that way by itself. In HSE06's charge −1 the stack has rebonded well beyond the defect, and an atom over 5 Å away has moved by over 1 Å. Its energy and levels include that rearrangement.", "In HSE06 the valence band of amorphous Al₂O₃ reaches into the gap of amorphous InGaZnO₄, to 0.41 eV, so a level or a Fermi level under that lies in that band.", "Bare: In r²SCAN charge +2 lies 0.78 eV lower, by its relaxation alone, once the defect has moved to a site nearby, which isn't counted here.", "Bare: No vacancy was annealed. An ionic glass can close up around an ionised one, so charge +2 may reach lower forms, which would raise its levels. In two bulk cells of amorphous IGZO, anneals gained 0.5 to 0.9 eV, though much of that may have been the glass's own ageing.", "Bare: A level within about 1 eV of an edge of amorphous InGaZnO₄ may be that of a carrier which the glass traps by itself, beside the defect.", "Bare: At a level outside the gap of amorphous InGaZnO₄, one of the two charges would in time give its carrier to those bands. It stays at the defect here, since this thin cell's gap is wider or its own atoms hold it.", "With the passivant: No other charge was run, as no form had an orbital at the defect that could take one in that range. This cell can't show a shallow level."], "conventions": "Edges, levels and orbitals count from each functional's own valence edge of amorphous InGaZnO₄, where that layer comes nearest to the bare defect, though a lone interstitial inside that layer counts from the edge at its own place. A built-in field makes that edge vary with depth, which moves any energy that changes the charge. A binding energy is what it takes to remove the passivant, and a reaction energy is negative where passivation gives energy off. An energy at an edge or at mid-gap has the Fermi level there in amorphous InGaZnO₄, and each defect in its lowest held charge. Atoms keep their numbers in the clean stack, added ones follow those, and z runs across the layers. Each near atom is at its periodic image nearest the defect, so a bond may cross the cell's edge. An IAO charge is an atom's charge in our DFT code's intrinsic atomic orbitals.", "band_edges_eV": {"HSE06": {"amorphous InGaZnO₄": {"valence": 0.0, "conduction": 2.62}, "amorphous Al₂O₃": {"valence": 0.41, "conduction": 5.85}}, "HISS": {"amorphous InGaZnO₄": {"valence": 0.0, "conduction": 3.55}, "amorphous Al₂O₃": {"valence": 0.35, "conduction": 6.85}}, "TASK": {"amorphous InGaZnO₄": {"valence": 0.0, "conduction": 2.47}, "amorphous Al₂O₃": {"valence": 0.32, "conduction": 6.43}}, "r²SCAN": {"amorphous InGaZnO₄": {"valence": 0.0, "conduction": 1.51}, "amorphous Al₂O₃": {"valence": 0.38, "conduction": 4.76}}}, "binding_energy_eV": {"against 2 free F atoms": {"with both in charge 0": {"HSE06": 9.95, "HISS": 10.48, "r²SCAN": 10.35}, "at the valence edge": {"HSE06": 4.63, "HISS": 3.97, "r²SCAN": 6.86}, "at mid-gap": {"HSE06": 7.25, "HISS": 7.53, "r²SCAN": 8.37}, "at the conduction edge": {"HSE06": 9.88, "HISS": 10.48, "r²SCAN": 9.88}}, "against 2 separate atoms of interstitial F, as found at one place 6.3 Å into the amorphous InGaZnO₄": {"at mid-gap, with that in its lowest charge, which in HSE06 is +1": {"HSE06": 2.62}}}, "reaction_energy_at_mid-gap_eV": {"exchanging atoms with F₂ molecules": {"HSE06": -5.7, "HISS": -6.23, "r²SCAN": -6.65}}, "effect on the gap of amorphous InGaZnO₄": {"bare, it has the charge +2 across the gap, as a fixed charge or an ionised donor; with the passivant, it is neutral across the gap": ["HSE06", "r²SCAN"], "bare, it has a deep level in the gap; with the passivant, it is neutral across the gap": ["HISS"]}, "lowest_held_charges_as_the_Fermi_level_rises_through_that_gap": {"bare": {"HSE06": ["+2"], "HISS": ["+2", "0"], "TASK": ["+2", "0"], "r²SCAN": ["+2"]}, "passivated": {"HSE06": ["0"], "HISS": ["0"], "r²SCAN": ["0"]}}, "charge_transition_levels_eV": {"bare": {"+2/+1, which are never the lowest together in HSE06": {"HSE06": 2.96, "HISS": 3.58, "TASK": 2.25, "r²SCAN": 2.03}, "+2/0": {"HSE06": 2.66, "HISS": 3.25, "TASK": 1.87, "r²SCAN": 1.74}, "+1/0, which are never the lowest together in HSE06": {"HSE06": 2.35, "HISS": 2.93, "TASK": 1.5, "r²SCAN": 1.46}}, "passivated": "No deep level was found."}, "agreement_of_the_functionals": {"spread_of_the_binding_energy_at_mid-gap": "1.12 eV, or 15% of HSE06's binding energy", "all_give_the_reaction_with_the_elements_one_sign": true, "all_give_one_effect_on_the_gap": false}, "bare_at_mid-gap_in_HSE06": [{"charge": "+2", "net_spin_moment_mu_B": 0, "atoms": [{"atom": "Ga12", "bonds_angstrom": {"O83": 1.812, "O268": 1.816, "O119": 1.862, "O259": 1.9}, "bond_angles_degrees": [83.3, 85.1, 99.1, 106.9, 119.8, 153.9], "iao_charge": 1.16, "iao_charge_in_the_clean_stack": 1.11}, {"atom": "Zn44", "bonds_angstrom": {"O193": 1.884, "O138": 1.927, "O264": 2.1, "O104": 2.152}, "bond_angles_degrees": [85.6, 90.7, 91.3, 94.1, 158.1, 175.4], "iao_charge": 1.51, "iao_charge_in_the_clean_stack": 1.52}, {"atom": "Ga3", "bonds_angstrom": {"O268": 1.807, "O266": 1.896, "O132": 1.92, "O138": 1.984, "O103": 2.019}, "iao_charge": 1.0, "iao_charge_in_the_clean_stack": 0.99}, {"atom": "In24", "bonds_angstrom": {"O195": 2.006, "O263": 2.025, "O91": 2.043, "O248": 2.197}, "bond_angles_degrees": [91.1, 98.8, 99.0, 107.1, 121.1, 127.9], "iao_charge": 1.18, "iao_charge_in_the_clean_stack": 1.16}, {"atom": "O132", "bonds_angstrom": {"Ga3": 1.92, "Ga10": 1.926, "In38": 2.232, "Zn41": 2.244}, "bond_angles_degrees": [90.3, 90.5, 100.9, 101.3, 142.0, 142.6], "iao_charge": -0.86, "iao_charge_in_the_clean_stack": -0.89}, {"atom": "In25", "bonds_angstrom": {"O225": 2.128, "O106": 2.131, "O122": 2.192, "O229": 2.193, "O204": 2.381}, "iao_charge": 1.33, "iao_charge_in_the_clean_stack": 1.31}, {"atom": "O117", "bonds_angstrom": {"Ga8": 1.856, "In39": 2.171, "In31": 2.298}, "bond_angles_degrees": [88.6, 106.1, 134.3], "iao_charge": -0.84, "iao_charge_in_the_clean_stack": -0.82}, {"atom": "In39", "bonds_angstrom": {"O218": 2.078, "O102": 2.085, "O70": 2.147, "O117": 2.171, "O261": 2.177}, "iao_charge": 1.24, "iao_charge_in_the_clean_stack": 1.25}], "distances_across_the_defect_angstrom": {"Zn44–Ga3": 3.31, "Ga12–Ga3": 3.33, "Ga12–Zn44": 4.04}, "new_bonds_angstrom": {"Ga3–O132": 1.92, "Ga6–O258": 2.26, "In25–O204": 2.38, "In39–O117": 2.17, "Zn43–O85": 2.3, "Zn44–O104": 2.15}, "broken_bonds_angstrom": {"In24–O132": 3.27, "In25–O117": 2.83, "In39–O72": 3.04, "Zn60–O263": 2.78, "O82–Al171": 2.48}, "largest_move_of_a_host_atom_angstrom": {"within 5 Å": 1.03, "beyond": 0.66}, "included_correction_for_periodic_images_eV": 0.23}], "passivated_in_HSE06": [{"charge": "0", "net_spin_moment_mu_B": 0, "atoms": [{"atom": "F271", "bonds_angstrom": {"Ga12": 1.885, "Zn44": 2.111}, "bond_angles_degrees": [117.2], "iao_charge": -0.57}, {"atom": "F272", "bonds_angstrom": {"Ga7": 1.95, "Zn53": 2.063}, "bond_angles_degrees": [142.9], "iao_charge": -0.59}, {"atom": "Ga12", "bonds_angstrom": {"F271": 1.885, "O83": 1.886, "O119": 1.894, "O268": 1.932, "O259": 1.946}, "iao_charge": 1.19, "iao_charge_in_the_clean_stack": 1.11}, {"atom": "Zn44", "bonds_angstrom": {"O193": 1.886, "O138": 1.914, "O264": 2.008, "F271": 2.111}, "bond_angles_degrees": [87.6, 95.2, 96.4, 105.6, 125.5, 150.8], "iao_charge": 1.53, "iao_charge_in_the_clean_stack": 1.52}, {"atom": "Ga3", "bonds_angstrom": {"O268": 1.782, "O266": 1.855, "O138": 1.857, "O103": 1.893}, "bond_angles_degrees": [88.6, 92.8, 108.3, 117.5, 118.7, 125.4], "iao_charge": 1.02, "iao_charge_in_the_clean_stack": 0.99}, {"atom": "Ga7", "bonds_angstrom": {"O225": 1.884, "O102": 1.902, "O119": 1.929, "F272": 1.95, "O117": 1.958}, "iao_charge": 1.17, "iao_charge_in_the_clean_stack": 1.17}, {"atom": "O84", "bonds_angstrom": {"Ga14": 1.793, "Zn59": 1.991, "Al182": 2.046}, "bond_angles_degrees": [102.1, 116.0, 125.7], "iao_charge": -0.94, "iao_charge_in_the_clean_stack": -0.89}, {"atom": "Ga14", "bonds_angstrom": {"O84": 1.793, "O264": 1.833, "O115": 1.935, "O260": 1.978}, "bond_angles_degrees": [84.6, 95.8, 99.3, 106.5, 108.7, 145.9], "iao_charge": 1.09, "iao_charge_in_the_clean_stack": 1.07}], "distances_across_the_defect_angstrom": {"Zn44–Ga3": 3.05, "Ga12–Ga3": 3.16, "Ga12–Zn44": 3.41}, "new_bonds_angstrom": {"Ga7–O117": 1.96, "Ga7–F272": 1.95, "Ga12–F271": 1.88, "Ga14–O115": 1.94, "Zn44–F271": 2.11, "Zn53–F272": 2.06, "O84–Al182": 2.05, "O134–Al182": 1.92}, "broken_bonds_angstrom": {"Ga7–O84": 3.67, "Ga14–O138": 3.14, "In31–O117": 2.82, "O115–Al182": 2.68}, "largest_move_of_a_host_atom_angstrom": {"within 5 Å": 1.15, "beyond": 0.87}, "included_correction_for_periodic_images_eV": 0.0, "near_atoms_angstrom": {"F271": [0.93, 0.02, 0.18], "Ga12": [-0.18, -0.5, 1.62], "F272": [-1.69, 0.34, -0.19], "Zn53": [-0.94, 1.68, -1.57], "O81": [-0.52, 0.03, -2.54], "O83": [-0.96, 1.11, 2.24], "O253": [-0.36, 2.76, -0.09], "O268": [0.85, -2.13, 1.66], "O119": [-1.9, -1.28, 1.7], "Zn44": [2.97, 0.32, 0.6], "Ga10": [1.33, 0.53, -2.73], "Ga3": [1.82, -2.48, 0.21], "Zn41": [-0.31, -2.11, -2.24], "Ga8": [-1.52, 2.59, 1.29], "Ga7": [-3.12, 0.09, 1.11], "O259": [0.55, -0.47, 3.42], "O103": [0.7, -3.29, -1.08], "O138": [3.29, -1.41, -0.16], "O193": [2.91, 2.2, 0.45], "O117": [-3.31, 2.04, 1.11], "O218": [-2.61, 2.36, -2.23], "O102": [-4.19, -0.36, -0.4], "O264": [3.81, 0.26, 2.42], "O266": [2.84, -4.03, 0.22], "O225": [-4.17, 0.1, 2.68], "O260": [3.09, -2.19, 3.64], "Ga14": [4.62, -1.37, 2.68], "Zn59": [4.88, -3.46, 0.26], "O84": [-5.4, -2.67, 1.94], "Al182": [-4.78, -3.72, 3.58], "O115": [5.44, -1.3, 4.43]}}], "higher_forms_with_the_passivant": {"charge 0": {"r²SCAN": [{"eV_higher": 0.23, "net_spin_moment_mu_B": 0, "new_bonds_angstrom": {"Ga12–F271": 2.01, "Ga12–F272": 1.87, "Zn44–F271": 2.07, "Zn53–F272": 2.13, "Al147–O259": 1.78}, "broken_bonds_angstrom": {"Ga12–O259": 2.97, "Al147–O233": 2.85, "Al150–O236": 2.61, "Al168–O250": 2.64}}, {"eV_higher": 0.48, "net_spin_moment_mu_B": 0, "new_bonds_angstrom": {"Ga12–F271": 1.99, "Ga12–F272": 2.0, "In39–O117": 2.35, "Zn44–O104": 2.27, "Zn44–F271": 2.0, "Zn53–F272": 2.07}, "broken_bonds_angstrom": {"In39–O72": 3.1}}, {"eV_higher": 0.51, "net_spin_moment_mu_B": 0, "new_bonds_angstrom": {"Ga6–O258": 2.22, "Ga10–F271": 1.99, "Ga12–F272": 1.87, "Zn44–F271": 1.98, "Zn53–F272": 2.1, "O82–Al176": 2.18}, "broken_bonds_angstrom": {"O82–Al149": 2.56}}, {"eV_higher": 0.75, "net_spin_moment_mu_B": 0, "new_bonds_angstrom": {"Ga3–F272": 2.18, "Ga12–F271": 1.88, "Ga12–F272": 1.99, "Zn41–F272": 2.16, "Zn44–F271": 1.9}}]}}, "run_times": ["r²SCAN relaxation in our DFT code, 55 runs (269 to 271 atoms): 71 to 587 s each on 16 vCPUs (AMD EPYC, Intel Xeon).", "search of the defect's forms with the learned potential PET-MAD, 6 runs (269 to 271 atoms): 158 to 718 s each on 16 vCPUs (AMD EPYC, Intel Xeon).", "r²SCAN single point with a search for lower states in our DFT code, 9 runs (269 to 271 atoms): 135 to 426 s each on 16 vCPUs (AMD EPYC, Intel Xeon).", "r²SCAN rough single points on the proposed forms in our DFT code, 15 runs (269 to 271 atoms): 36 to 193 s each on 16 vCPUs (AMD EPYC, Intel Xeon).", "relaxations with a learned potential, and not DFT, 12 runs (269 to 271 atoms): 5 to 19 s each on one shared H100.", "HSE06 relaxation in our DFT code, 6 runs (269 to 271 atoms): 16 to 38 s each on one H200.", "HSE06 single point with a search for lower states in our DFT code, 6 runs (269 to 271 atoms): 34 to 46 s each on one H200.", "HSE06 relaxation in our DFT code, 6 runs (269 to 271 atoms): 17 to 40 s each on one H100.", "HSE06 single point with a search for lower states in our DFT code, 2 runs (269 atoms): 37 to 38 s each on one H100.", "HISS single point with a search for lower states in our DFT code, 3 runs (269 to 271 atoms): 51 to 67 s each on one H200.", "HISS single point with a search for lower states in our DFT code, 2 runs (269 to 270 atoms): 60 to 63 s each on one H100.", "TASK single point with a search for lower states in our DFT code, 4 runs (269 to 270 atoms): 129 to 366 s each on 16 vCPUs (AMD EPYC).", "HSE06 relaxation in our DFT code (271 atoms): 524 s on 16 vCPUs (AMD EPYC)."]}